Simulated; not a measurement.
{"formula": "VSeBr", "space_group": "C2/m", "property": "magnetic ground state among collinear orders", "method": {"name": "r²SCAN+rVV10", "program": "dft", "known_error": "On insulators without a U in our tests, it told rightly whether a magnet has a net moment or is an antiferromagnet in 124 of 135, missed measured ordered moments by 0.4 μB on average, and gave an order to 9 of 22 that really have none. Its competing phases and elements may have used any of our builds. Put on one zero, their energies agreed within 0.13 meV per atom in nine of ten, but about one magnetic run in fifty ended in another state."}, "notes": ["The moments are spins alone, and a site's is that within a sphere whose radius is about 0.4 of its atom's shortest bond.", "Without a U, the gap in r²SCAN+rVV10 of a compound with moments on an open d shell can be several times too narrow."], "caution": "Some of these results are doubtful; see the notes after them.", "structure": {"cell": {"a": 12.654, "b": 3.638, "c": 6.161, "beta": 99.57}, "sites": [["V", "4i", 0.2485, 0, 0.2929], ["Se", "4i", 0.3761, 0, 0.6297], ["Br", "4i", 0.138, 0, 0.8794]], "relaxed_in": "r²SCAN+rVV10", "starting_structure": "a calculated one from the Alexandria database"}, "values": {"magnetic_order": "ferromagnetic", "kind_of_order_is_decided_in_this_method": true, "net_moment_μB_per_formula_unit": 2.0, "magnetisation_T": 0.33, "site_moments_μB": {"V": 1.85, "Se": -0.13, "Br": -0.03}, "list_of_orders": [{"order": "parallel spins", "energy_meV_per_magnetic_atom": 0}, {"order": "spins opposed in none of the V–V pairs at 3.13 Å, none at 4.05 Å and all at 6.45 Å", "energy_meV_per_magnetic_atom": 3.3}, {"order": "spins opposed in none of the V–V pairs at 3.13 Å, all at 4.05 Å and none at 6.45 Å", "energy_meV_per_magnetic_atom": 6.1}, {"order": "spins opposed in none of the V–V pairs at 3.13 Å, all at 4.05 Å and all at 6.45 Å", "energy_meV_per_magnetic_atom": 8.9}, {"order": "spins opposed in all of the V–V pairs at 3.13 Å, none at 4.05 Å and all at 6.45 Å", "energy_meV_per_magnetic_atom": 293}]}, "ground_state": {"method": "r²SCAN+rVV10", "program": "dft", "energy_above_hull_meV_per_atom": 0}, "notes_on_the_results": {"notes": ["By their coarse meshes of k-points, the list's energies can be several meV off.", "This is the lowest state found from 18 collinear starts. The list's distances and energies, per V, are from rougher runs with fewer k-points, on the structure relaxed from parallel spins. With the two compared states relaxed and with the full k-points, the best other state lies 3.3 meV per V higher. The list leaves out further states, from +165 up."]}}